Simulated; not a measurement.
{"material": "amorphous Zr₃₂Ta₂₇Al₂₆Hf₁₅ oxide", "nominal_atomic_percent": {"Al": 8.65, "Hf": 4.99, "O": 66.72, "Ta": 8.99, "Zr": 10.65}, "how_its_cells_were_made": "The learned potential PET-MAD-S 1.6 cooled 6 melts of about 102 atoms (starting temperature 4200 to 4500 K) at 92 to 99 K/ps, with its pressure corrected to DFT's, to 45% of their starting temperature, and then to 300 K in a few ps. VASP, in r²SCAN+rVV10 without spin, then relaxed each glass's atoms and volume at 0 K. Springs kept the hot anions from pairing. So fast a quench leaves more disorder than a real glass has, and the composition may really crystallise or unmix.", "cell": "Number 3 of 6. One cell's values scatter about the glass's.", "atoms_in_the_cell": {"Al": 9, "Hf": 5, "O": 68, "Ta": 9, "Zr": 11}, "structure": {"method": "A learned potential's quench, last relaxed in r²SCAN+rVV10 by our DFT code.", "cubic_cell_side_angstrom": 10.809, "positions_angstrom": {"Al": [[10.63, 0.72, 0.71], [4.5, 5.25, 0.33], [8.36, 0.34, 10.27], [8.7, 9.57, 1.74], [10.71, 0.08, 8.21], [6.47, 7.38, 1.49], [5.2, 6.08, 8.68], [2.17, 6.04, 5.6], [10.05, 6.75, 4.89]], "Hf": [[10.3, 3.41, 9.56], [1.27, 3.8, 1.49], [5.72, 7.6, 6.2], [7.02, 8.83, 9.11], [4.86, 3.91, 6.7]], "O": [[10.65, 1.9, 8.22], [4.47, 10.65, 7.6], [1.73, 9.53, 5.68], [3.83, 0.68, 1.04], [0.75, 5.79, 4.63], [8.55, 2.04, 9.86], [5.84, 8.05, 10.78], [9.23, 9.97, 7.69], [8.47, 7.57, 8.86], [9.0, 0.49, 1.28], [5.98, 2.88, 8.3], [5.32, 8.85, 4.56], [7.55, 1.1, 6.65], [4.3, 8.99, 2.17], [3.76, 8.16, 6.4], [7.02, 8.92, 2.31], [1.34, 10.59, 0.86], [10.24, 10.71, 9.97], [6.2, 5.63, 7.2], [4.97, 6.29, 1.72], [9.46, 6.27, 6.53], [0.01, 5.58, 1.89], [8.61, 1.56, 4.2], [10.38, 0.36, 5.57], [9.19, 9.8, 3.59], [8.91, 5.72, 4.02], [3.48, 4.83, 5.41], [0.72, 9.24, 8.36], [0.92, 4.1, 8.0], [8.95, 4.24, 0.31], [3.55, 6.4, 10.19], [5.71, 6.32, 4.6], [1.58, 6.71, 7.12], [5.41, 7.78, 8.33], [10.79, 7.81, 3.57], [1.71, 0.53, 7.67], [6.84, 0.12, 9.03], [3.8, 0.08, 3.73], [10.1, 8.67, 1.12], [9.97, 8.51, 5.68], [7.61, 3.59, 2.83], [10.5, 3.33, 2.89], [5.2, 1.96, 5.88], [7.15, 8.88, 6.64], [9.65, 3.43, 5.73], [1.94, 7.67, 1.13], [5.97, 2.68, 0.38], [2.47, 5.16, 2.52], [2.46, 2.29, 2.38], [5.9, 5.21, 10.06], [5.94, 1.14, 2.5], [2.86, 9.13, 9.71], [0.57, 0.71, 3.28], [7.9, 9.53, 10.8], [3.6, 3.8, 0.64], [0.4, 7.04, 9.46], [0.33, 2.33, 0.35], [2.86, 7.01, 4.09], [6.71, 3.85, 5.5], [1.31, 2.46, 5.37], [3.82, 5.18, 8.05], [7.75, 6.26, 1.62], [8.65, 4.22, 8.45], [4.95, 3.41, 3.17], [3.33, 2.73, 7.49], [6.7, 0.01, 4.54], [1.06, 4.57, 10.44], [1.77, 9.4, 3.14]], "Ta": [[1.27, 6.71, 2.68], [4.58, 2.36, 1.53], [10.34, 2.22, 4.45], [5.69, 10.12, 3.12], [5.91, 1.12, 7.55], [0.18, 9.73, 4.3], [8.79, 4.87, 2.31], [1.56, 2.4, 7.2], [2.38, 0.38, 2.37]], "Zr": [[1.89, 5.71, 8.88], [4.4, 5.35, 3.59], [10.04, 7.88, 7.74], [3.84, 8.24, 0.34], [6.7, 2.21, 4.26], [3.29, 8.96, 4.51], [2.76, 9.55, 7.67], [8.4, 10.3, 5.72], [7.32, 3.63, 10.01], [8.3, 4.65, 6.52], [0.62, 8.77, 10.55]]}}, "density": {"method": "The volume that VASP's r²SCAN+rVV10 gave after the learned potential's quench.", "known_error": "It was 4% from the measured density (root mean square) in 45 oxide glasses and dense films.", "g_per_cm3": 6.38}, "thermal_conductivity": {"method": "Calculated by the harmonic theory of Allen and Feldman, in r²SCAN+rVV10 without spin, by our plane-wave PAW DFT code. That relaxed the cell's atoms again at its volume, to 0.003 eV/Å, and found its force constants by perturbation theory, at 500 eV and Γ. They were interpolated to 4×4×4 wavevectors, with the long-ranged forces of the Born charges. A mode's diffusivity sums its couplings to the others by the heat flux, and we gave that sum's delta function a Gaussian's standard deviation of 1.2 meV, which is four spacings of the lower half of the modes. The modes have Bose–Einstein statistics, and the structure is frozen at every temperature. Anharmonicity, the long free paths of sound waves, any electrons' heat and a film's interfaces are left out.", "known_error": "It usually reads low, and it failed its check on films. For about 55 bulk oxide glasses at room temperature, it gave a median 0.8 of the measured value, and 0.65 to 1.1 for eight in ten. About a quarter of those were measured as diffusivities, which we multiplied by our own heat capacities. For 19 oxide and nitride films the median was 0.8 too, but that range was 0.5 to 1.6, and it predicted the changes between one laboratory's films no better than assuming none. In–Zn and In–Ga–Zn oxides read 0.45 to 0.75, and no oxide of Hf or Zr could be checked. Other temperatures are nearly unchecked, and the cold values can be much lower still, as Si₃N₄'s was at 100 K.", "at_300_k_w_per_m_k": 0.88, "along_x_y_and_z_at_300_k_w_per_m_k": [0.892, 0.854, 0.894], "by_temperature_w_per_m_k": {"100 K": 0.404, "150 K": 0.579, "200 K": 0.711, "250 K": 0.808, "300 K": 0.88, "400 K": 0.972, "500 K": 1.03, "600 K": 1.06}}, "dielectric_response": {"method": "Perturbation theory in r²SCAN+rVV10 by our DFT code, on a shifted 2×2×2 mesh, with the ions' part from the harmonic modes at Γ. One soft mode can dominate that part in a cell.", "known_error": "These weren't themselves checked against measurements. In 356 oxide cells both constants were a median 2% above those of a method in VASP, whose static constant erred by about 25% against measured oxides. That one was 1.6 to 1.8 times too high for five of nine films with much La or Zr, and only 0.4 to 0.6 of the four highest measured constants, those of Nb₂O₅, SrTa₂O₆, LaLuO₃ and a bismuth borate.", "electronic_dielectric_constant": 4.16, "static_dielectric_constant": 18.4, "mean_born_charges_e": {"Al": 3.02, "Hf": 5.05, "O": -2.39, "Ta": 5.84, "Zr": 5.22}}, "run_times": ["r²SCAN+rVV10 relaxation, perturbation theory with a field and Allen–Feldman sums in our DFT code (102 atoms): 506 s on 16 vCPUs (AMD EPYC)."]}